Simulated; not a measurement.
{"formula": "EuRhIr", "space_group": "Imma", "property": "relaxed structure and formation energy", "method": {"name": "r²SCAN", "program": "our DFT code", "known_error": "On alloys and other crystals with few anions or none in our tests, it missed measured formation enthalpies by 0.05 eV per atom and volumes by 1.5% on average. Its competing phases and elements may have used any of our builds. Put on one zero, their energies agreed within 0.13 meV per atom in nine of ten, but about one magnetic run in fifty ended in another state."}, "notes": ["A learned potential took the relaxation's first steps, and DFT finished it. No distortion of lower symmetry was looked for, except any that an order of spins or orbitals brings, so the crystal may be unstable against one.", "The values with spin–orbit coupling rest on a further run, with no atom moved and the spins started along c. All the others leave it out. In our tests on six compounds, our DFT code and VASP differed by 0.01 eV per atom on average in the coupling's effect on the formation energy.", "The hull is built from a list of measured and predicted phases of these elements, in the same method. Most of those were relaxed by a learned potential and then loosely by DFT, which in a few left the potential's cell as it was.", "In our tests the cohesive energies of 22 transition metals missed by 0.4 eV per atom on average, and a compound carries its elements' errors in proportion.", "The states at the Fermi level are averaged over about 0.1 eV.", "Our list of phases has no other structure of this formula, so none was compared.", "r²SCAN puts Eu's filled 4f levels too high, which narrows the gap of a compound of divalent Eu or closes it, and its volume can be 5% too small. It also binds trivalent Eu too weakly, by about 0.6 eV for each Eu atom beyond its usual error, in our test against measurement.", "r²SCAN can give a metal moments that are too large, or that the real one lacks, and can choose the wrong order."], "structure": {"cell": {"a": 5.314, "b": 5.415, "c": 7.634}, "sites": [["Eu", "4e", 0, 0.25, 0.624], ["Rh", "4a", 0, 0, 0], ["Ir", "4c", 0.25, 0.25, 0.25]], "relaxed_in": "r²SCAN", "before_relaxation": {"source": "a guess, made by putting other elements into another crystal's structure, and relaxing or resizing it with learned potentials", "space_group": "Imma", "cell": {"a": 5.316, "b": 5.413, "c": 7.647}, "sites": [["Eu", "4e", 0, 0.25, 0.6232], ["Rh", "4a", 0, 0, 0], ["Ir", "4c", 0.25, 0.25, 0.25]]}}, "values": {"formation_energy_eV_per_atom": -0.552, "energy_above_hull_meV_per_atom": 0, "cohesive_energy_eV_per_atom": 5.47, "band_gap_eV": 0.0, "states_at_fermi_level_per_eV_per_atom": 1.57, "unenhanced_sommerfeld_coefficient_mJ_per_K2_per_mol_of_atoms": 3.69, "density_g_per_cm3": 13.52, "volume_Å3_per_atom": 18.31, "magnetic_order": "ferromagnetic", "kind_of_order_is_decided_in_this_method": true, "net_moment_μB_per_formula_unit": 6.21, "formation_energy_with_spin_orbit_eV_per_atom": -0.571, "band_gap_with_spin_orbit_eV": 0.0, "states_at_fermi_level_with_spin_orbit_per_eV_per_atom": 1.68, "dimensions_of_bonding": 3, "is_polar": false, "nearest_neighbours_Å": {"Ir–Ir": 2.66, "Rh–Ir": 2.69, "Eu–Rh": 3.13}, "neighbours": {"Eu": "6 Rh (4 at 3.13 and 2 at 3.17 Å), 6 Ir (2 at 3.15 and 4 at 3.17 Å) and 4 Eu (2 at 3.28 and 2 at 3.30 Å)", "Rh": "4 Ir at 2.69 Å, 2 Rh at 2.71 Å and 6 Eu (4 at 3.13 and 2 at 3.17 Å) [icosahedron]", "Ir": "2 Ir at 2.66 Å, 4 Rh at 2.69 Å and 6 Eu (2 at 3.15 and 4 at 3.17 Å) [icosahedron]"}, "lowest_mixture_of_other_formulas": [{"formula": "Eu2Rh3Ir", "space_group": "R-3m", "share_of_atoms": 0.5, "formation_energy_eV_per_atom": -0.527, "structure_is_by_analogy": true}, {"formula": "Eu2RhIr3", "space_group": "R-3m", "share_of_atoms": 0.5, "formation_energy_eV_per_atom": -0.571, "structure_is_by_analogy": true}], "energy_above_that_mixture_meV_per_atom": -3}, "notes_on_the_results": {"notes": ["The formation energy is relative to distorted bcc Eu (antiferromagnetic in r²SCAN), fcc Rh and fcc Ir.", "The relaxed crystal is itself among the listed phases, one built by analogy with a form of CeRhPt."]}, "run_times": {"relaxation_and_ground_state": ["The learned potential PET-OMat, first guess at the structure, which DFT may not use (6 atoms): 6 s on 4 vCPUs (AMD EPYC).", "Our DFT code, r²SCAN single point (6 atoms, 72 k-points, spin-polarised): 31 s on 4 vCPUs (Intel Xeon).", "Our DFT code, r²SCAN relaxation, 3 runs (spin-polarised): from 9 s (6 atoms, 7×7×7 k-mesh, 4 steps) to 29 s (12 atoms, 200 k-points, 5 steps) on 16 vCPUs (Intel Xeon), summing to 64 s.", "Our DFT code, r²SCAN single point, 9 runs (spin-polarised, light settings): from 12 s (6 atoms, 300 k-points) to 31 s (12 atoms, 150 k-points) on 4 vCPUs (AMD EPYC), summing to 3.0 min.", "Our DFT code, r²SCAN single point, 6 runs (spin-polarised): from 8 s (6 atoms, 1,008 k-points) to 50 s (12 atoms, 504 k-points) on 16 vCPUs, summing to 2.0 min.", "Our DFT code, r²SCAN single point with band energies (6 atoms, 1,008 k-points, bands at 322 k-points, spin-polarised): 39 s on 16 vCPUs (Intel Xeon).", "Our DFT code, r²SCAN single point with density of states (6 atoms, 6×6×6 k-mesh, 12×12×12 k-mesh for the density of states, spin-polarised): 15 s on 16 vCPUs (Intel Xeon).", "Our DFT code, r²SCAN+SOC single point with density of states (6 atoms, 6×6×6 k-mesh, 12×12×12 k-mesh for the density of states): 33 s on 16 vCPUs (Intel Xeon).", "Together these used 87 vCPU-minutes."]}}